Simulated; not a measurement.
{"material": "V₂AlC on CdTe(001)", "family": "metallic compounds on III–V and II–VI semiconductors", "design": {"semiconductor": "CdTe", "face": "(001)", "contact": "V2AlC"}, "name": "V₂AlC on CdTe(001)", "semiconductor": "CdTe", "semiconductor_face": "(001)", "contact": "V2AlC", "contact_structure": "MAX phase", "contact_space_group": "P6_3/mmc", "spin": "none, so any magnetic order is left out", "terminating_element": null, "segregated_element": null, "method": "Periodic cells of alternating semiconductor and contact, each with two interfaces and its own orientation of the contact, which takes the strain. The learned potential PET-MAD chose each cell's endings and arrangement. Our DFT code then relaxed all but the semiconductor's middle in r²SCAN (PAW, 480 eV). A barrier joins r²SCAN's Fermi level to the bulk's HSE06 band edges through the electrostatic potential in that middle, with spin–orbit coupling in the valence edge. It and the interface energy are means of the cell's two interfaces. The interface energy is against the bulk semiconductor and the strained contact, whose strain energy is the learned potential's, at the chemical potentials given, which are in the middle of any range that is left free, and against the pure element for any added atoms. That with no reservoir has each cell at the potentials that favour it least, of those that the two crystals allow. A relaxation has settled once its forces are under 0.12 eV/Å and the next step promises under 0.03 eV, or once they are under 0.35 eV/Å and two steps have gained under 0.03 eV.", "check_against_measurements": {"summary": "This method failed its comparison with measurements on such contacts. Against 47 published barriers of cleanly laid contacts on III–V crystals, nearly all pure metals and two on an antimony-covered face, it was 0.30 eV off (root mean square), and 0.19 eV too low on average. The difference between two contacts on one crystal was 0.22 eV off, which is worse than the 0.17 eV of predicting none, though the difference between two semiconductors under one metal did beat that. These compounds, the ordered alloys and interface energies are unchecked. So these values are this method's, and aren't known to be a real contact's.", "properties": {}}, "notes": ["with one cell, the barrier is that of the arrangement found, and another search could give a different one", "every interface is clean and at 0 K; the search lets the outer 3 to 4 Å of each crystal mix, which for a reactive metal can take up most or all of the contact, as that may be only 11 Å thick", "the search is short and can miss the lowest arrangement, and the barriers have no image lowering or band bending", "the k-mesh is shifted to leave out the zone's centre, so states at a band's very edge aren't sampled; a negative barrier means that the Fermi level lies in the band, and its size is rough", "VASP supplied the band edges' small steps from the k-mesh to the true extrema, and the spin–orbit shift", "the comparison with measurements above has no II–VI crystal; in a separate one, electron barriers on ZnS, ZnTe and CdTe were nearly 0.4 eV too low"], "caution": "Some of these results are doubtful; see the notes after them.", "electron_barrier_eV": 0.83, "hole_barrier_eV": 0.42, "hse06_band_gap_eV": 1.24, "interface_energy_J_per_m2": 0.69, "interface_energy_with_no_reservoir_J_per_m2": 1.95, "values_are": "means over the cells", "cells_without_a_result": 0, "barrier_standard_error_eV": 0.14, "barrier_standard_error_is": "from the 0.14 eV by which such a contact's cells usually scatter", "chemical_potentials_against_the_elements_eV": {"Cd": -0.57, "Te": -0.57, "V": -0.41, "Al": -0.82, "C": -0.82}, "cells": [{"contact_face": "(0001)", "contact_strains_percent": [1.7, -2.1], "area_angstrom2": 107.6, "formula": "C60Al45Cd34Te42V120", "electron_barrier_eV": 0.83, "hole_barrier_eV": 0.42, "interface_energy_J_per_m2": 0.69, "rough_electron_barriers_at_the_semiconductors_upper_and_lower_faces_from_the_field_in_its_middle_eV": [0.9, 0.75], "depth_of_the_deepest_atom_whose_bonding_differs_from_the_bulks_angstrom": 3.5, "k_mesh": [4, 4, 1], "largest_force_eV_per_angstrom": 0.042, "relaxation_settled": true, "thickest_mixed_layer_angstrom": 0.0, "contact_atoms": 225, "contact_atoms_over_3.6_angstrom_from_the_semiconductors": 179, "structure_from_the_learned_potential": {"lattice_angstrom": [[4.639, 9.278, 0.0], [-9.278, 4.639, 0.0], [2.416, 2.854, 49.013]], "species": ["V", "V", "V", "V", "V", "V", "V", "V", "V", "V", "V", "V", "V", "V", "V", "C", "C", "C", "C", "C", "C", "C", "C", "C", "C", "C", "C", "C", "C", "C", "V", "V", "V", "V", "V", "V", "V", "V", "V", "V", "V", "V", "V", "V", "V", "Te", "Te", "Te", "Te", "Te", "Te", "Cd", "Cd", "Cd", "Cd", "Te", "Te", "Te", "Te", "Te", "Cd", "Cd", "Cd", "Cd", "Cd", "Te", "Te", "Te", "Te", "Te", "Cd", "Cd", "Cd", "Cd", "Cd", "Te", "Te", "Te", "Te", "Te", "Cd", "Cd", "Cd", "Cd", "Cd", "Te", "Te", "Te", "Te", "Te", "Cd", "Cd", "Cd", "Cd", "Cd", "Te", "Te", "Te", "Te", "Te", "Cd", "Cd", "Cd", "Cd", "Cd", "Te", "Te", "Te", "Te", "Te", "Cd", "Cd", "Cd", "Cd", "Cd", "Te", "Te", "Te", "Te", "Te", "Te", "V", "V", "V", "V", "V", "V", "V", "V", "V", "V", "V", "V", "V", "V", "V", "C", "C", "C", "C", "C", "C", "C", "C", "C", "C", "C", "C", "C", "C", "C", "V", "V", "V", "V", "V", "V", "V", "V", "V", "V", "V", "V", "V", "V", "V", "Al", "Al", "Al", "Al", "Al", "Al", "Al", "Al", "Al", "Al", "Al", "Al", "Al", "Al", "Al", "V", "V", "V", "V", "V", "V", "V", "V", "V", "V", "V", "V", "V", "V", "V", "C", "C", "C", "C", "C", "C", "C", "C", "C", "C", "C", "C", "C", "C", "C", "V", "V", "V", "V", "V", "V", "V", "V", "V", "V", "V", "V", "V", "V", "V", "Al", "Al", "Al", "Al", "Al", "Al", "Al", "Al", "Al", "Al", "Al", "Al", "Al", "Al", "Al", "V", "V", "V", "V", "V", "V", "V", "V", "V", "V", "V", "V", "V", "V", "V", "C", "C", "C", "C", "C", "C", "C", "C", "C", "C", "C", "C", "C", "C", "C", "V", "V", "V", "V", "V", "V", "V", "V", "V", "V", "V", "V", "V", "V", "V", "Al", "Al", "Al", "Al", "Al", "Al", "Al", "Al", "Al", "Al", "Al", "Al", "Al", "Al", "Al"], "cartesian_positions_angstrom": [[-0.319, 10.014, -15.818], [-3.688, 6.321, -15.803], [1.883, 8.166, -15.807], [-6.525, 5.384, -15.8], [-4.31, 3.532, -15.802], [-0.924, 7.227, -15.801], [-2.468, 11.88, -15.799], [-1.528, 4.438, -15.8], [-3.086, 9.095, -15.798], [-5.238, 10.942, -15.793], [1.231, 5.371, -15.789], [-5.858, 8.18, -15.788], [-4.622, 13.771, -15.773], [-2.137, 1.686, -15.765], [0.622, 2.581, -15.748], [1.328, 9.718, -14.715], [-0.807, 11.568, -14.708], [-4.863, 5.089, -14.703], [-6.39, 9.734, -14.68], [0.751, 6.937, -14.678], [-2.057, 5.989, -14.669], [3.52, 7.872, -14.66], [-1.45, 8.794, -14.652], [-3.599, 10.624, -14.649], [-4.196, 7.887, -14.643], [-6.994, 6.932, -14.638], [-7.62, 4.158, -14.625], [-2.681, 3.23, -14.626], [0.104, 4.164, -14.616], [-0.511, 1.379, -14.577], [-5.336, 6.625, -13.603], [0.222, 8.479, -13.592], [-4.119, 12.197, -13.588], [-5.943, 3.832, -13.565], [-3.219, 4.779, -13.557], [-1.958, 10.373, -13.544], [-0.431, 5.749, -13.543], [-3.84, 1.954, -13.546], [2.388, 6.622, -13.542], [1.778, 3.852, -13.546], [2.963, 9.41, -13.531], [-2.553, 7.556, -13.528], [-1.023, 2.981, -13.506], [-4.756, 9.419, -13.477], [-8.126, 5.701, -13.436], [1.232, 9.539, -11.426], [-4.71, 13.425, -11.43], [-1.736, 4.772, -11.4], [-6.099, 5.521, -11.402], [-2.933, 9.1, -11.405], [-6.686, 9.769, -11.348], [-0.764, 11.836, -11.088], [0.494, 2.716, -11.008], [-4.728, 9.24, -8.808], [0.07, 9.226, -8.463], [-4.763, 2.611, -8.258], [0.113, 2.146, -8.309], [0.006, 6.598, -8.22], [-4.589, 6.637, -8.183], [-4.7, 11.838, -8.161], [2.287, 6.939, -6.53], [-2.126, 2.38, -6.644], [-2.299, 6.946, -6.556], [-2.464, 11.616, -6.505], [-6.936, 6.961, -6.605], [2.32, 9.278, -4.92], [-2.32, 4.639, -4.92], [-2.32, 9.278, -4.92], [-6.959, 4.639, -4.92], [-6.959, 9.278, -4.92], [-4.639, 9.278, -3.28], [0.0, 0.0, -3.28], [0.0, 4.639, -3.28], [0.0, 9.278, -3.28], [-4.639, 4.639, -3.28], [-4.639, 11.598, -1.64], [0.0, 2.32, -1.64], [0.0, 6.959, -1.64], [0.0, 11.598, -1.64], [-4.639, 6.959, -1.64], [-2.32, 6.959, 0.0], [-2.32, 11.598, 0.0], [-6.959, 6.959, 0.0], [2.32, 6.959, 0.0], [-2.32, 2.32, 0.0], [-2.32, 9.278, 1.64], [-6.959, 4.639, 1.64], [-6.959, 9.278, 1.64], [2.32, 9.278, 1.64], [-2.32, 4.639, 1.64], [0.0, 4.639, 3.28], [0.0, 9.278, 3.28], [-4.639, 4.639, 3.28], [-4.639, 9.278, 3.28], [0.0, 0.0, 3.28], [0.0, 6.959, 4.92], [0.0, 11.598, 4.92], [-4.639, 6.959, 4.92], [-4.639, 11.598, 4.92], [0.0, 2.32, 4.92], [-6.938, 6.962, 6.686], [2.321, 6.866, 6.513], [-2.269, 2.434, 6.596], [-2.32, 6.737, 6.548], [-2.334, 11.717, 6.599], [2.746, 9.253, 7.96], [-6.479, 9.353, 8.177], [-3.015, 4.622, 8.197], [-7.45, 4.659, 8.214], [-2.535, 9.084, 8.204], [0.126, 9.231, 8.213], [-6.378, 9.95, 10.874], [-2.854, 4.968, 10.934], [-7.475, 4.831, 10.96], [-2.322, 8.209, 10.95], [-5.34, 7.021, 11.21], [-3.612, 11.025, 11.238], [-4.899, 2.601, 11.26], [0.764, 7.665, 11.258], [0.074, 4.159, 11.275], [-1.264, 0.716, 11.312], [1.352, 5.791, 13.293], [-2.29, 12.292, 13.311], [-3.56, 6.709, 13.36], [2.031, 8.632, 13.39], [-5.104, 11.32, 13.404], [-5.725, 8.528, 13.416], [-0.798, 7.68, 13.41], [-2.922, 9.496, 13.415], [-1.424, 4.832, 13.433], [-6.337, 5.82, 13.435], [-0.128, 10.414, 13.43], [-4.126, 3.926, 13.441], [-2.007, 2.068, 13.438], [0.762, 2.972, 13.464], [-9.103, 4.888, 13.463], [2.508, 7.026, 14.457], [-0.266, 6.092, 14.469], [1.897, 4.232, 14.484], [-1.79, 10.735, 14.479], [-5.8, 4.237, 14.489], [-3.96, 12.567, 14.483], [-4.589, 9.801, 14.498], [0.373, 8.858, 14.534], [-0.866, 3.306, 14.554], [-2.44, 7.944, 14.543], [-3.665, 2.375, 14.552], [-3.042, 5.18, 14.565], [-5.193, 7.021, 14.567], [-7.968, 6.075, 14.586], [3.159, 9.825, 14.589], [-6.262, 10.114, 15.62], [0.893, 7.295, 15.629], [-7.446, 4.49, 15.648], [-3.434, 11.04, 15.644], [3.665, 8.227, 15.642], [-1.891, 6.402, 15.651], [0.281, 4.568, 15.659], [-4.068, 8.267, 15.656], [-5.329, 2.684, 15.661], [-4.684, 5.465, 15.666], [-1.284, 9.184, 15.66], [-6.849, 7.332, 15.681], [-2.517, 3.61, 15.684], [1.494, 10.096, 15.68], [-0.344, 1.759, 15.705], [-5.094, 11.318, 17.817], [-5.712, 8.553, 17.828], [-6.333, 5.753, 17.831], [-2.31, 12.245, 17.834], [2.022, 8.531, 17.824], [1.408, 5.763, 17.826], [0.787, 2.988, 17.839], [-9.107, 4.815, 17.83], [-0.149, 10.399, 17.833], [-0.754, 7.614, 17.822], [-1.376, 4.838, 17.832], [-2.002, 2.046, 17.844], [-2.924, 9.473, 17.829], [-3.543, 6.691, 17.828], [-4.17, 3.902, 17.833], [-6.231, 10.099, 20.008], [-6.849, 7.316, 20.006], [-7.469, 4.529, 20.008], [-3.451, 11.024, 20.008], [0.882, 7.314, 20.007], [0.264, 4.534, 20.008], [-0.354, 1.746, 20.005], [3.665, 8.238, 20.006], [-1.284, 9.169, 20.006], [-1.901, 6.388, 20.006], [-2.521, 3.605, 20.008], [1.499, 10.095, 20.007], [-4.067, 8.244, 20.006], [-4.686, 5.46, 20.006], [-5.305, 2.674, 20.009], [2.528, 7.012, 21.137], [1.91, 4.229, 21.136], [-7.986, 6.085, 21.135], [-3.967, 12.578, 21.136], [0.362, 8.868, 21.136], [-0.256, 6.086, 21.137], [-0.874, 3.301, 21.134], [3.147, 9.795, 21.134], [-1.802, 10.723, 21.136], [-2.421, 7.941, 21.136], [-3.039, 5.158, 21.135], [-3.657, 2.373, 21.135], [-4.586, 9.796, 21.137], [-5.204, 7.013, 21.135], [-5.822, 4.229, 21.136], [-5.102, 11.348, 22.267], [-5.72, 8.564, 22.266], [-6.338, 5.781, 22.265], [-2.318, 12.275, 22.266], [2.012, 8.565, 22.265], [1.393, 5.781, 22.266], [0.774, 2.997, 22.265], [-9.122, 4.853, 22.265], [-0.153, 10.42, 22.266], [-0.772, 7.637, 22.266], [-1.39, 4.853, 22.265], [-2.008, 2.069, 22.264], [-2.936, 9.492, 22.266], [-3.555, 6.709, 22.265], [-4.173, 3.925, 22.265], [-6.242, 10.126, 24.438], [-6.861, 7.342, 24.437], [-7.48, 4.559, 24.438], [-3.459, 11.054, 24.438], [0.871, 7.343, 24.438], [0.252, 4.559, 24.438], [-0.366, 1.775, 24.437], [3.654, 8.271, 24.438], [-1.294, 9.198, 24.438], [-1.913, 6.414, 24.438], [-2.531, 3.631, 24.438], [1.49, 10.126, 24.438], [-4.077, 8.27, 24.438], [-4.696, 5.487, 24.438], [-5.314, 2.704, 24.438], [-5.102, 11.347, 26.613], [-5.721, 8.563, 26.613], [-6.34, 5.78, 26.613], [-2.32, 12.274, 26.614], [2.011, 8.563, 26.614], [1.392, 5.78, 26.613], [0.773, 2.996, 26.613], [-9.124, 4.852, 26.614], [-0.154, 10.418, 26.614], [-0.773, 7.635, 26.614], [-1.392, 4.851, 26.614], [-2.009, 2.068, 26.614], [-2.938, 9.49, 26.614], [-3.556, 6.708, 26.614], [-4.174, 3.924, 26.614], [2.528, 7.011, 27.74], [1.91, 4.228, 27.74], [-7.986, 6.084, 27.741], [-3.966, 12.578, 27.742], [0.363, 8.866, 27.742], [-0.255, 6.083, 27.741], [-0.873, 3.3, 27.743], [3.148, 9.794, 27.743], [-1.802, 10.722, 27.742], [-2.421, 7.939, 27.743], [-3.039, 5.156, 27.742], [-3.657, 2.372, 27.742], [-4.585, 9.795, 27.741], [-5.204, 7.012, 27.741], [-5.822, 4.228, 27.741], [-6.231, 10.099, 28.871], [-6.85, 7.316, 28.872], [-7.468, 4.532, 28.873], [-3.449, 11.026, 28.872], [0.883, 7.313, 28.872], [0.266, 4.532, 28.872], [-0.353, 1.748, 28.873], [3.666, 8.24, 28.873], [-1.284, 9.17, 28.872], [-1.901, 6.386, 28.873], [-2.519, 3.604, 28.872], [1.501, 10.097, 28.87], [-4.068, 8.244, 28.873], [-4.687, 5.461, 28.872], [-5.304, 2.676, 28.871], [-5.099, 11.311, 31.053], [-5.72, 8.541, 31.047], [-6.334, 5.762, 31.049], [-2.31, 12.248, 31.044], [2.018, 8.533, 31.041], [1.407, 5.748, 31.051], [0.789, 2.977, 31.049], [-9.112, 4.819, 31.044], [-0.145, 10.394, 31.039], [-0.759, 7.609, 31.042], [-1.375, 4.826, 31.044], [-2.002, 2.036, 31.036], [-2.931, 9.467, 31.046], [-3.551, 6.682, 31.043], [-4.173, 3.9, 31.038]]}, "structure_relaxed_in_r2scan": {"lattice_angstrom": [[4.639, 9.278, 0.0], [-9.278, 4.639, 0.0], [2.41, 2.864, 48.932]], "species": ["V", "V", "V", "V", "V", "V", "V", "V", "V", "V", "V", "V", "V", "V", "V", "C", "C", "C", "C", "C", "C", "C", "C", "C", "C", "C", "C", "C", "C", "C", "V", "V", "V", "V", "V", "V", "V", "V", "V", "V", "V", "V", "V", "V", "V", "Te", "Te", "Te", "Te", "Te", "Te", "Cd", "Cd", "Cd", "Cd", "Te", "Te", "Te", "Te", "Te", "Cd", "Cd", "Cd", "Cd", "Cd", "Te", "Te", "Te", "Te", "Te", "Cd", "Cd", "Cd", "Cd", "Cd", "Te", "Te", "Te", "Te", "Te", "Cd", "Cd", "Cd", "Cd", "Cd", "Te", "Te", "Te", "Te", "Te", "Cd", "Cd", "Cd", "Cd", "Cd", "Te", "Te", "Te", "Te", "Te", "Cd", "Cd", "Cd", "Cd", "Cd", "Te", "Te", "Te", "Te", "Te", "Cd", "Cd", "Cd", "Cd", "Cd", "Te", "Te", "Te", "Te", "Te", "Te", "V", "V", "V", "V", "V", "V", "V", "V", "V", "V", "V", "V", "V", "V", "V", "C", "C", "C", "C", "C", "C", "C", "C", "C", "C", "C", "C", "C", "C", "C", "V", "V", "V", "V", "V", "V", "V", "V", "V", "V", "V", "V", "V", "V", "V", "Al", "Al", "Al", "Al", "Al", "Al", "Al", "Al", "Al", "Al", "Al", "Al", "Al", "Al", "Al", "V", "V", "V", "V", "V", "V", "V", "V", "V", "V", "V", "V", "V", "V", "V", "C", "C", "C", "C", "C", "C", "C", "C", "C", "C", "C", "C", "C", "C", "C", "V", "V", "V", "V", "V", "V", "V", "V", "V", "V", "V", "V", "V", "V", "V", "Al", "Al", "Al", "Al", "Al", "Al", "Al", "Al", "Al", "Al", "Al", "Al", "Al", "Al", "Al", "V", "V", "V", "V", "V", "V", "V", "V", "V", "V", "V", "V", "V", "V", "V", "C", "C", "C", "C", "C", "C", "C", "C", "C", "C", "C", "C", "C", "C", "C", "V", "V", "V", "V", "V", "V", "V", "V", "V", "V", "V", "V", "V", "V", "V", "Al", "Al", "Al", "Al", "Al", "Al", "Al", "Al", "Al", "Al", "Al", "Al", "Al", "Al", "Al"], "cartesian_positions_angstrom": [[-0.308, 10.01, -15.793], [-3.684, 6.312, -15.79], [1.889, 8.167, -15.796], [-6.508, 5.388, -15.788], [-4.309, 3.522, -15.78], [-0.908, 7.225, -15.777], [-2.461, 11.877, -15.799], [-1.523, 4.44, -15.776], [-3.07, 9.084, -15.778], [-5.23, 10.937, -15.785], [1.242, 5.372, -15.772], [-5.847, 8.176, -15.783], [-4.618, 13.759, -15.774], [-2.143, 1.68, -15.768], [0.635, 2.581, -15.752], [1.339, 9.722, -14.682], [-0.801, 11.562, -14.688], [-4.862, 5.081, -14.686], [-6.379, 9.729, -14.674], [0.769, 6.942, -14.652], [-2.046, 5.99, -14.656], [3.531, 7.871, -14.659], [-1.435, 8.795, -14.619], [-3.588, 10.623, -14.65], [-4.191, 7.881, -14.634], [-6.986, 6.931, -14.634], [-7.62, 4.156, -14.632], [-2.673, 3.223, -14.617], [0.118, 4.161, -14.598], [-0.503, 1.376, -14.605], [-5.325, 6.63, -13.611], [0.237, 8.483, -13.594], [-4.108, 12.198, -13.608], [-5.964, 3.823, -13.577], [-3.229, 4.784, -13.58], [-1.955, 10.391, -13.557], [-0.409, 5.754, -13.55], [-3.825, 1.97, -13.533], [2.416, 6.621, -13.56], [1.795, 3.848, -13.555], [2.986, 9.427, -13.539], [-2.552, 7.543, -13.552], [-1.021, 2.964, -13.55], [-4.759, 9.426, -13.498], [-8.128, 5.708, -13.452], [1.272, 9.6, -11.429], [-4.714, 13.432, -11.456], [-1.753, 4.76, -11.432], [-6.13, 5.522, -11.426], [-2.932, 9.109, -11.427], [-6.718, 9.784, -11.373], [-0.794, 11.822, -11.13], [0.477, 2.719, -11.047], [-4.742, 9.248, -8.807], [0.071, 9.205, -8.451], [-4.783, 2.597, -8.282], [0.096, 2.102, -8.327], [-0.0, 6.573, -8.223], [-4.591, 6.646, -8.193], [-4.707, 11.851, -8.174], [2.274, 6.938, -6.532], [-2.143, 2.378, -6.643], [-2.296, 6.947, -6.558], [-2.466, 11.616, -6.512], [-6.939, 6.96, -6.612], [2.32, 9.278, -4.92], [-2.32, 4.639, -4.92], [-2.32, 9.278, -4.92], [-6.959, 4.639, -4.92], [-6.959, 9.278, -4.92], [-4.639, 9.278, -3.28], [0.0, 0.0, -3.28], [0.0, 4.639, -3.28], [0.0, 9.278, -3.28], [-4.639, 4.639, -3.28], [-4.639, 11.598, -1.64], [0.0, 2.32, -1.64], [0.0, 6.959, -1.64], [0.0, 11.598, -1.64], [-4.639, 6.959, -1.64], [-2.32, 6.959, 0.0], [-2.32, 11.598, 0.0], [-6.959, 6.959, 0.0], [2.32, 6.959, 0.0], [-2.32, 2.32, 0.0], [-2.32, 9.278, 1.64], [-6.959, 4.639, 1.64], [-6.959, 9.278, 1.64], [2.32, 9.278, 1.64], [-2.32, 4.639, 1.64], [0.0, 4.639, 3.28], [0.0, 9.278, 3.28], [-4.639, 4.639, 3.28], [-4.639, 9.278, 3.28], [0.0, 0.0, 3.28], [0.0, 6.959, 4.92], [0.0, 11.598, 4.92], [-4.639, 6.959, 4.92], [-4.639, 11.598, 4.92], [0.0, 2.32, 4.92], [-6.93, 6.947, 6.689], [2.329, 6.89, 6.526], [-2.261, 2.453, 6.604], [-2.325, 6.748, 6.567], [-2.337, 11.723, 6.61], [2.709, 9.278, 8.0], [-6.644, 9.356, 8.217], [-3.03, 4.626, 8.231], [-7.479, 4.666, 8.254], [-2.579, 9.089, 8.244], [0.078, 9.26, 8.157], [-6.372, 9.966, 10.922], [-2.861, 4.98, 10.998], [-7.446, 4.837, 11.03], [-2.313, 8.207, 11.023], [-5.326, 7.031, 11.267], [-3.629, 11.05, 11.293], [-4.918, 2.64, 11.316], [0.766, 7.667, 11.304], [0.07, 4.206, 11.307], [-1.265, 0.725, 11.355], [1.359, 5.792, 13.336], [-2.302, 12.284, 13.359], [-3.555, 6.702, 13.379], [2.038, 8.628, 13.421], [-5.098, 11.333, 13.458], [-5.718, 8.541, 13.459], [-0.805, 7.691, 13.444], [-2.917, 9.512, 13.466], [-1.433, 4.854, 13.469], [-6.344, 5.831, 13.489], [-0.145, 10.417, 13.486], [-4.127, 3.942, 13.473], [-2.026, 2.069, 13.476], [0.774, 2.978, 13.47], [-9.116, 4.877, 13.484], [2.511, 7.022, 14.491], [-0.263, 6.098, 14.488], [1.903, 4.227, 14.507], [-1.793, 10.734, 14.532], [-5.803, 4.24, 14.515], [-3.962, 12.567, 14.53], [-4.584, 9.803, 14.53], [0.373, 8.86, 14.565], [-0.864, 3.305, 14.549], [-2.44, 7.946, 14.556], [-3.672, 2.377, 14.574], [-3.042, 5.179, 14.584], [-5.187, 7.021, 14.58], [-7.975, 6.074, 14.593], [3.158, 9.819, 14.602], [-6.256, 10.109, 15.648], [0.889, 7.294, 15.647], [-7.448, 4.498, 15.669], [-3.436, 11.041, 15.678], [3.661, 8.228, 15.679], [-1.894, 6.397, 15.668], [0.277, 4.555, 15.662], [-4.063, 8.257, 15.676], [-5.32, 2.689, 15.685], [-4.675, 5.468, 15.694], [-1.286, 9.171, 15.696], [-6.85, 7.323, 15.703], [-2.517, 3.61, 15.697], [1.5, 10.093, 15.694], [-0.342, 1.76, 15.706], [-5.091, 11.302, 17.836], [-5.702, 8.535, 17.842], [-6.326, 5.738, 17.845], [-2.304, 12.232, 17.853], [2.023, 8.517, 17.842], [1.413, 5.741, 17.839], [0.791, 2.971, 17.85], [-9.1, 4.803, 17.842], [-0.141, 10.384, 17.848], [-0.749, 7.594, 17.84], [-1.371, 4.819, 17.844], [-1.996, 2.028, 17.854], [-2.922, 9.455, 17.848], [-3.536, 6.675, 17.847], [-4.158, 3.888, 17.849], [-6.23, 10.102, 20.002], [-6.846, 7.32, 20.001], [-7.466, 4.533, 20.003], [-3.448, 11.03, 20.003], [0.884, 7.317, 20.002], [0.267, 4.534, 20.005], [-0.353, 1.75, 20.0], [3.668, 8.244, 20.001], [-1.281, 9.171, 20.003], [-1.899, 6.391, 20.001], [-2.517, 3.607, 20.003], [1.503, 10.099, 20.002], [-4.066, 8.245, 20.005], [-4.682, 5.462, 20.004], [-5.301, 2.678, 20.003], [2.529, 7.02, 21.131], [1.911, 4.237, 21.131], [-7.985, 6.092, 21.128], [-3.965, 12.587, 21.131], [0.365, 8.874, 21.131], [-0.254, 6.092, 21.131], [-0.871, 3.308, 21.13], [3.149, 9.802, 21.13], [-1.801, 10.731, 21.13], [-2.419, 7.948, 21.132], [-3.037, 5.164, 21.131], [-3.655, 2.38, 21.13], [-4.584, 9.803, 21.132], [-5.203, 7.02, 21.132], [-5.821, 4.236, 21.131], [-5.102, 11.361, 22.258], [-5.722, 8.577, 22.26], [-6.34, 5.794, 22.258], [-2.319, 12.288, 22.259], [2.011, 8.577, 22.259], [1.392, 5.794, 22.259], [0.774, 3.01, 22.257], [-9.123, 4.867, 22.257], [-0.154, 10.432, 22.258], [-0.773, 7.649, 22.259], [-1.392, 4.866, 22.259], [-2.009, 2.082, 22.258], [-2.938, 9.505, 22.26], [-3.556, 6.721, 22.259], [-4.174, 3.938, 22.258], [-6.246, 10.153, 24.418], [-6.866, 7.369, 24.418], [-7.484, 4.586, 24.418], [-3.464, 11.08, 24.418], [0.867, 7.369, 24.418], [0.248, 4.585, 24.417], [-0.37, 1.802, 24.418], [3.651, 8.298, 24.418], [-1.298, 9.225, 24.418], [-1.917, 6.44, 24.418], [-2.535, 3.657, 24.418], [1.486, 10.153, 24.418], [-4.081, 8.297, 24.418], [-4.7, 5.513, 24.418], [-5.319, 2.73, 24.417], [-5.103, 11.362, 26.577], [-5.722, 8.577, 26.576], [-6.34, 5.794, 26.576], [-2.319, 12.288, 26.576], [2.011, 8.577, 26.577], [1.392, 5.793, 26.577], [0.773, 3.011, 26.577], [-9.123, 4.866, 26.578], [-0.154, 10.432, 26.577], [-0.773, 7.649, 26.576], [-1.392, 4.865, 26.578], [-2.009, 2.082, 26.577], [-2.938, 9.504, 26.577], [-3.556, 6.721, 26.577], [-4.174, 3.937, 26.577], [2.53, 7.02, 27.705], [1.911, 4.236, 27.704], [-7.985, 6.092, 27.704], [-3.964, 12.586, 27.705], [0.365, 8.874, 27.704], [-0.254, 6.092, 27.704], [-0.872, 3.308, 27.706], [3.149, 9.802, 27.705], [-1.801, 10.73, 27.704], [-2.419, 7.947, 27.705], [-3.038, 5.163, 27.705], [-3.655, 2.38, 27.705], [-4.585, 9.803, 27.703], [-5.202, 7.02, 27.705], [-5.821, 4.236, 27.703], [-6.23, 10.101, 28.832], [-6.849, 7.318, 28.832], [-7.466, 4.534, 28.832], [-3.448, 11.028, 28.831], [0.884, 7.317, 28.832], [0.266, 4.535, 28.832], [-0.353, 1.751, 28.833], [3.668, 8.245, 28.834], [-1.282, 9.172, 28.832], [-1.899, 6.389, 28.832], [-2.518, 3.606, 28.834], [1.504, 10.098, 28.831], [-4.066, 8.247, 28.832], [-4.684, 5.461, 28.832], [-5.302, 2.678, 28.83], [-5.088, 11.303, 30.994], [-5.711, 8.531, 30.985], [-6.328, 5.749, 30.988], [-2.301, 12.235, 30.983], [2.026, 8.521, 30.985], [1.413, 5.738, 30.994], [0.791, 2.966, 30.987], [-9.103, 4.806, 30.987], [-0.134, 10.38, 30.982], [-0.752, 7.594, 30.983], [-1.373, 4.813, 30.988], [-1.992, 2.023, 30.985], [-2.921, 9.456, 30.988], [-3.541, 6.672, 30.981], [-4.167, 3.886, 30.983]]}}], "notes_on_the_results": {"notes": ["in cell 1 the two interfaces together are rich in the semiconductor's anions, as the search could choose among a face's endings and add atoms; a real contact with fewer to draw on could have another barrier", "the search could add or remove atoms at the chemical potentials given, as if from a reservoir, and the interface energy includes what that gained; had the two crystals been their only source, with pure elements left over, the same cells would give 1.95 J/m², or less if those elements reacted in turn", "the calculated gap is 0.2 to 0.4 eV narrower than the measured one"]}, "run_times": ["structure search with the learned potential PET-MAD (301 atoms): 1,318 s on 16 vCPUs (AMD EPYC).", "r²SCAN relaxation in our DFT code (301 atoms): 719 s on 60 vCPUs (Intel Xeon).", "r²SCAN single point in our DFT code (301 atoms): 6,713 s on 60 vCPUs (AMD EPYC)."]}